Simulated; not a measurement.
{"material": "amorphous Ti₃₀Nb₂₇Zr₂₄Si₁₉ oxide", "nominal_atomic_percent": {"Nb": 8.61, "O": 68.1, "Si": 6.06, "Ti": 9.57, "Zr": 7.66}, "how_its_cells_were_made": "The learned potential PET-MAD-S 1.6 cooled 6 melts of about 100 atoms (starting temperature 3400 to 4100 K) at 76 to 90 K/ps, with its pressure corrected to DFT's, to 45% of their starting temperature, and then to 300 K in a few ps. VASP, in r²SCAN+rVV10 without spin, then relaxed each glass's atoms and volume at 0 K. Springs kept the hot anions from pairing. So fast a quench leaves more disorder than a real glass has, and the composition may really crystallise or unmix.", "cell": "Number 6 of 6. One cell's values scatter about the glass's.", "atoms_in_the_cell": {"Nb": 10, "O": 71, "Si": 6, "Ti": 9, "Zr": 8}, "structure": {"method": "A learned potential's quench, last relaxed in r²SCAN+rVV10 by our DFT code.", "cubic_cell_side_angstrom": 11.207, "positions_angstrom": {"Nb": [[2.0, 6.07, 9.47], [0.86, 2.74, 2.12], [4.63, 10.0, 3.49], [5.89, 8.95, 10.97], [3.22, 7.93, 5.6], [0.98, 5.63, 3.92], [9.79, 8.05, 5.46], [6.7, 2.49, 7.85], [5.8, 5.67, 1.26], [3.67, 3.52, 8.11]], "O": [[5.62, 4.07, 8.25], [9.57, 7.75, 9.72], [0.08, 1.8, 3.46], [8.17, 8.02, 4.44], [6.05, 8.38, 9.2], [3.76, 5.18, 9.33], [7.94, 1.75, 1.34], [2.34, 1.97, 1.36], [8.14, 3.74, 3.16], [2.21, 11.19, 10.16], [4.3, 9.99, 10.36], [0.54, 0.16, 7.74], [1.33, 7.05, 11.0], [7.71, 2.62, 9.6], [4.5, 11.03, 5.15], [2.31, 2.57, 6.81], [9.61, 3.27, 5.27], [2.52, 6.41, 4.84], [4.75, 2.42, 6.76], [10.8, 3.26, 0.85], [10.35, 9.23, 6.99], [7.57, 7.91, 0.6], [8.95, 10.01, 2.12], [11.09, 6.93, 4.99], [8.49, 1.19, 3.84], [6.96, 10.44, 10.98], [7.4, 6.06, 9.19], [8.17, 3.98, 7.55], [5.83, 1.09, 8.91], [1.76, 0.3, 5.24], [6.49, 6.62, 2.8], [10.23, 0.48, 5.58], [7.29, 4.97, 0.55], [6.98, 2.19, 5.87], [6.49, 6.46, 6.92], [9.7, 4.51, 9.84], [9.43, 7.01, 7.15], [9.89, 10.47, 10.69], [10.77, 8.5, 1.13], [3.77, 2.28, 4.31], [1.1, 4.62, 10.41], [3.39, 2.34, 9.41], [2.04, 4.68, 7.81], [5.19, 1.69, 0.33], [2.15, 9.03, 0.95], [5.13, 8.0, 4.87], [3.51, 0.17, 7.69], [10.5, 1.86, 9.8], [6.57, 10.12, 3.65], [10.69, 9.52, 4.5], [5.41, 8.94, 1.73], [1.85, 9.01, 6.35], [0.74, 6.74, 8.27], [3.23, 7.67, 9.52], [8.28, 5.51, 5.16], [1.2, 6.93, 2.49], [11.15, 11.09, 1.69], [10.97, 3.3, 7.57], [4.14, 0.18, 2.43], [6.09, 2.21, 3.22], [3.1, 9.01, 3.91], [10.38, 5.02, 3.45], [5.21, 6.78, 11.07], [8.62, 1.54, 7.61], [5.43, 4.65, 4.85], [4.01, 7.11, 7.13], [4.69, 4.25, 1.68], [0.93, 4.37, 5.4], [0.78, 9.21, 9.44], [10.24, 5.82, 0.65], [1.74, 4.24, 2.78]], "Si": [[1.11, 3.7, 6.83], [10.16, 10.0, 0.98], [1.04, 7.83, 1.18], [7.68, 2.22, 2.84], [9.12, 4.44, 4.27], [10.81, 4.55, 11.05]], "Ti": [[3.93, 0.46, 9.33], [0.58, 10.46, 6.21], [5.38, 2.88, 4.93], [10.74, 8.09, 8.49], [8.07, 5.78, 7.51], [3.3, 0.97, 5.85], [2.47, 9.17, 10.37], [9.58, 2.93, 8.74], [8.92, 1.72, 5.78]], "Zr": [[5.25, 6.62, 8.71], [0.26, 0.12, 9.67], [6.37, 6.43, 4.87], [4.25, 2.17, 2.0], [10.21, 0.05, 3.5], [8.6, 6.41, 10.85], [7.37, 8.71, 2.6], [6.97, 1.26, 10.87]]}}, "density": {"method": "The volume that VASP's r²SCAN+rVV10 gave after the learned potential's quench.", "known_error": "It was 4% from the measured density (root mean square) in 45 oxide glasses and dense films.", "g_per_cm3": 4.0}, "thermal_conductivity": {"method": "Calculated by the harmonic theory of Allen and Feldman, in r²SCAN+rVV10 without spin, by our plane-wave PAW DFT code. That relaxed the cell's atoms again at its volume, to 0.003 eV/Å, and found its force constants by perturbation theory, at 500 eV and Γ. They were interpolated to 4×4×4 wavevectors, with the long-ranged forces of the Born charges. A mode's diffusivity sums its couplings to the others by the heat flux, and we gave that sum's delta function a Gaussian's standard deviation of 1.1 meV, which is four spacings of the lower half of the modes. The modes have Bose–Einstein statistics, and the structure is frozen at every temperature. Anharmonicity, the long free paths of sound waves, any electrons' heat and a film's interfaces are left out.", "known_error": "It usually reads low, and it failed its check on films. For about 55 bulk oxide glasses at room temperature, it gave a median 0.8 of the measured value, and 0.65 to 1.1 for eight in ten. About a quarter of those were measured as diffusivities, which we multiplied by our own heat capacities. For 19 oxide and nitride films the median was 0.8 too, but that range was 0.5 to 1.6, and it predicted the changes between one laboratory's films no better than assuming none. In–Zn and In–Ga–Zn oxides read 0.45 to 0.75, and no oxide of Hf or Zr could be checked. Other temperatures are nearly unchecked, and the cold values can be much lower still, as Si₃N₄'s was at 100 K.", "cautions": ["Some of these results are doubtful; see the notes after them."], "at_300_k_w_per_m_k": 0.823, "along_x_y_and_z_at_300_k_w_per_m_k": [0.849, 0.802, 0.818], "by_temperature_w_per_m_k": {"100 K": 0.412, "150 K": 0.568, "200 K": 0.68, "250 K": 0.762, "300 K": 0.823, "400 K": 0.903, "500 K": 0.949, "600 K": 0.978}, "notes_on_the_results": {"cautions": ["In this cell, some interpolated modes away from Γ are imaginary, and are left out."]}}, "dielectric_response": {"method": "Perturbation theory in r²SCAN+rVV10 by our DFT code, on a shifted 2×2×2 mesh, with the ions' part from the harmonic modes at Γ. One soft mode can dominate that part in a cell.", "known_error": "These weren't themselves checked against measurements. In 356 oxide cells both constants were a median 2% above those of a method in VASP, whose static constant erred by about 25% against measured oxides. That one was 1.6 to 1.8 times too high for five of nine films with much La or Zr, and only 0.4 to 0.6 of the four highest measured constants, those of Nb₂O₅, SrTa₂O₆, LaLuO₃ and a bismuth borate.", "electronic_dielectric_constant": 4.17, "static_dielectric_constant": 20.2, "mean_born_charges_e": {"Nb": 5.77, "O": -2.36, "Si": 3.75, "Ti": 4.81, "Zr": 5.51}}, "run_times": ["r²SCAN+rVV10 relaxation, perturbation theory with a field and Allen–Feldman sums in our DFT code (104 atoms): 585 s on 16 vCPUs (AMD EPYC)."]}